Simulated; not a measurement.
{"material": "amorphous Ta₈₂Zr₁₂Ti₆ oxide", "family": "optical oxide films and glasses", "design": {"base": "Ta", "second": "Ti", "second_percent": 6, "third": "Zr", "third_percent": 12, "fourth": null, "fourth_percent": 0}, "nominal_atomic_percent": {"O": 70.67, "Ta": 24.05, "Ti": 1.76, "Zr": 3.52}, "method": "One cell of this glass, which learned potentials quenched from the melt and DFT then relaxed. One cell's values scatter about the glass's. Springs kept the hot anions from pairing. So fast a quench leaves more disorder than a real glass has, and the composition may really crystallise or unmix. VASP then calculated the cells in r²SCAN+rVV10 at one k-point, without spin. A cell counts as relaxed if no force is over 0.15 eV/Å. A learned potential proposes how the ions follow a strain or a field, and directions in which it slides are pinned. That can leave one cell's modulus a fifth too high. The moduli are Voigt's averages, an upper bound. Neighbours are counted within 1.32 times the cation's usual distance to its three nearest anions, and their means are over the cations. The mean bond length averages each kind of bond's median. The formation energy is from the elements' crystals and molecules, whose runs had their own cutoff and k-meshes, with no correction. The electrons' responses are plain r²SCAN's. The spectrum is of independent electrons on a finer mesh, with the empty bands raised by HSE06's shift. Tauc's line is fitted where α is 30,000 to 200,000 per cm, and no gap is given where it ends well below the cells' lowest transitions. The index is at 633 nm, from ε∞ in a finite field, with that spectrum's dispersion.", "check_against_measurements": {"summary": "Against measurements on dense films and bulk glasses of oxides and oxynitrides, this method's mean error, and its root-mean-square error in a change, were: density 1% low and 5% (45 cases); Young's modulus 18% low and 21% (29 cases); index 1% high and 3% (34 cases); dielectric constant κ 3% low and 37% (76 cases); Tauc gap 13% low and 23% (31 cases, and 1 with no value). Over amorphous materials of all sorts, they were 1% high and 2% for 50 bond lengths, and 1% high and 13% for 53 coordination numbers. No formation energy or thermal conductivity was compared.", "properties": {"density": {"bar": "met", "least_change_taken_as_resolved": "12%"}, "Young's modulus": {"bar": "missed, with an error in a change of 21% (23% among films), against a bar of 11% and 64% for predicting no change", "least_change_taken_as_resolved": "26%"}, "refractive index": {"bar": "missed, with an error in a change of 4.1% among films, against a bar of 3.5% and 19% for predicting no change", "least_change_taken_as_resolved": "7%"}, "dielectric constant κ": {"bar": "missed, with an error in a change of 37% (45% among films), against a bar of 15% and 90% for predicting no change", "least_change_taken_as_resolved": "57%"}, "Tauc gap": {"bar": "missed, with an error in a change of 23%, against a bar of 9% and 39% for predicting no change", "least_change_taken_as_resolved": "26%"}, "mean bond length": {"bar": "missed, with an error in a change of 2.7% among films, against a bar of 2% and 22% for predicting no change", "least_change_taken_as_resolved": "4%"}, "mean coordination number": {"bar": "missed, with an error in a change of 13% (15% among films), against a bar of 10% and 69% for predicting no change", "least_change_taken_as_resolved": "17%"}}}, "atoms_in_the_cell": {"O": 70, "Ta": 24, "Ti": 1, "Zr": 4}, "density_g_per_cm3": 6.872, "youngs_modulus_gpa": 87.622, "mean_coordination": 5.586, "mean_bond_length_angstrom": 1.977, "formation_energy_ev_per_atom": -3.104, "static_dielectric_constant": 16.588, "refractive_index": 2.063, "tauc_gap_ev": 4.704, "bulk_modulus_gpa": 58.677, "shear_modulus_gpa": 35.018, "electronic_dielectric_constant": 4.089, "hse06_gap_between_levels_at_gamma_ev": 4.766, "failures": [], "structure_from_the_learned_potential": {"cubic_cell_side_angstrom": 11.33, "positions_angstrom": {"O": [[11.044, 4.016, 9.21], [6.778, 7.335, 4.568], [3.592, 2.496, 10.458], [7.253, 2.279, 3.456], [10.105, 1.773, 9.995], [3.951, 9.368, 2.573], [5.676, 0.186, 1.925], [0.955, 1.437, 8.739], [6.836, 4.032, 5.567], [9.18, 5.778, 5.517], [0.905, 7.508, 9.735], [8.392, 5.65, 2.545], [6.818, 0.333, 6.273], [6.269, 1.797, 9.608], [5.493, 10.013, 4.502], [3.848, 9.032, 9.574], [5.614, 7.199, 10.008], [1.654, 5.085, 10.623], [1.469, 9.739, 8.671], [2.024, 11.072, 10.878], [2.42, 7.563, 7.151], [10.228, 8.794, 8.51], [8.623, 9.36, 0.191], [3.696, 5.197, 4.428], [7.625, 8.463, 9.259], [9.129, 10.059, 5.919], [8.527, 11.201, 2.498], [5.759, 8.761, 7.286], [1.106, 2.368, 0.226], [9.548, 8.112, 3.755], [5.047, 1.292, 4.531], [8.597, 2.478, 8.093], [10.467, 0.801, 7.181], [10.456, 5.188, 0.357], [7.985, 0.686, 0.061], [9.421, 6.484, 9.82], [0.034, 6.165, 7.901], [3.511, 10.489, 6.344], [8.68, 1.596, 5.343], [2.007, 2.959, 4.321], [1.756, 5.47, 5.802], [5.667, 2.565, 7.069], [1.332, 0.975, 5.735], [7.277, 5.347, 8.337], [3.418, 7.612, 0.408], [5.233, 6.789, 2.235], [4.656, 4.139, 8.6], [2.004, 6.521, 2.761], [7.215, 5.949, 0.17], [6.751, 9.011, 2.282], [3.892, 7.839, 4.622], [1.218, 8.861, 1.057], [10.904, 11.318, 3.972], [10.808, 3.736, 6.639], [4.969, 5.981, 6.702], [2.458, 3.978, 1.985], [0.084, 5.084, 4.098], [11.135, 2.285, 3.109], [2.689, 0.502, 3.005], [10.727, 10.683, 10.531], [6.096, 10.019, 10.982], [9.108, 3.06, 1.816], [5.379, 10.974, 8.413], [3.347, 1.302, 7.904], [4.248, 4.853, 0.177], [0.62, 9.759, 6.444], [8.095, 3.625, 10.739], [1.241, 9.055, 3.806], [8.423, 11.146, 8.741], [11.173, 7.525, 5.918]], "Ta": [[5.504, 8.242, 3.445], [4.906, 6.524, 0.374], [8.118, 1.908, 9.989], [5.342, 10.386, 6.555], [2.522, 3.705, 0.16], [4.516, 11.295, 3.289], [11.286, 5.72, 9.872], [8.476, 6.688, 4.074], [0.621, 0.881, 10.49], [9.267, 9.783, 9.733], [0.635, 8.185, 7.684], [2.241, 8.329, 2.476], [6.738, 2.106, 5.199], [2.006, 4.735, 3.726], [4.602, 2.238, 8.835], [3.395, 6.547, 5.856], [7.585, 6.594, 9.737], [7.406, 10.491, 1.151], [5.991, 4.505, 7.232], [11.093, 5.513, 5.934], [8.81, 4.599, 0.94], [1.154, 1.278, 3.926], [5.63, 9.298, 9.343], [10.497, 2.497, 8.069]], "Ti": [[8.776, 0.196, 6.75]], "Zr": [[9.252, 1.538, 3.299], [10.807, 9.451, 4.799], [1.888, 11.291, 7.308], [2.094, 9.013, 10.536]]}}, "structure_relaxed_by_dft": {"cubic_cell_side_angstrom": 11.239, "positions_angstrom": {"O": [[10.889, 4.006, 9.152], [6.745, 7.227, 4.59], [3.541, 2.382, 10.369], [7.22, 2.279, 3.415], [10.063, 1.73, 9.932], [3.964, 9.31, 2.548], [5.701, 0.201, 1.876], [0.989, 1.52, 8.696], [6.649, 4.039, 5.517], [9.089, 5.629, 5.484], [0.863, 7.475, 9.676], [8.241, 5.43, 2.538], [6.802, 0.322, 6.195], [6.195, 1.675, 9.793], [5.489, 9.939, 4.446], [3.769, 8.988, 9.425], [5.555, 7.237, 9.92], [1.64, 5.019, 10.534], [1.38, 9.737, 8.603], [2.098, 11.033, 10.809], [2.333, 7.572, 7.14], [10.084, 8.843, 8.504], [8.504, 9.054, 0.206], [3.726, 5.218, 4.474], [7.51, 8.501, 9.104], [9.063, 9.952, 5.768], [8.461, 11.1, 2.422], [5.623, 8.818, 7.178], [1.083, 2.35, 0.33], [9.497, 7.933, 3.637], [5.02, 1.244, 4.552], [8.544, 2.456, 8.03], [10.423, 0.711, 7.199], [10.361, 5.155, 0.39], [8.172, 0.317, 11.063], [9.348, 6.52, 9.81], [11.217, 6.147, 7.853], [3.373, 10.483, 6.174], [8.656, 1.608, 5.312], [2.125, 2.927, 4.291], [1.761, 5.435, 5.812], [5.778, 2.47, 7.125], [1.181, 1.066, 5.667], [7.258, 5.37, 8.285], [3.404, 7.611, 0.42], [5.158, 6.704, 2.253], [4.644, 3.982, 8.594], [2.042, 6.44, 2.686], [7.091, 5.915, 0.16], [6.728, 8.858, 2.272], [3.882, 7.821, 4.644], [1.179, 8.831, 1.058], [10.858, 11.21, 3.776], [10.791, 3.66, 6.566], [4.876, 5.956, 6.848], [2.558, 3.936, 1.988], [0.131, 5.081, 4.063], [11.037, 2.403, 3.186], [2.695, 0.526, 2.924], [10.719, 10.558, 10.538], [6.0, 9.978, 10.887], [9.057, 2.898, 1.666], [5.236, 11.046, 8.326], [3.26, 1.347, 7.734], [4.236, 4.822, 0.102], [0.563, 9.693, 6.337], [8.017, 3.555, 10.579], [1.296, 8.941, 3.787], [8.288, 11.107, 8.6], [11.0, 7.477, 5.868]], "Ta": [[5.472, 8.122, 3.486], [4.899, 6.482, 0.367], [8.058, 1.795, 9.836], [5.207, 10.437, 6.429], [2.553, 3.656, 0.164], [4.499, 11.202, 3.216], [11.182, 5.704, 9.838], [8.406, 6.529, 4.022], [0.65, 0.899, 10.452], [9.135, 9.828, 9.788], [0.508, 8.177, 7.634], [2.273, 8.248, 2.408], [6.708, 2.111, 5.169], [2.064, 4.712, 3.731], [4.597, 2.043, 8.771], [3.366, 6.552, 5.918], [7.519, 6.65, 9.659], [7.331, 10.315, 1.146], [5.942, 4.461, 7.269], [11.008, 5.463, 5.902], [8.707, 4.49, 0.88], [1.153, 1.31, 3.858], [5.548, 9.302, 9.22], [10.478, 2.472, 8.018]], "Ti": [[8.74, 0.151, 6.668]], "Zr": [[9.199, 1.53, 3.247], [10.715, 9.328, 4.645], [1.755, 0.012, 7.211], [2.051, 8.992, 10.448]]}}, "run_times": ["melt and quench on the learned potential PET-MAD-S 1.6 (with VASP's single points, to correct its pressure), 6 runs (99 to 102 atoms): 5,845 to 11,204 s each on 4 vCPUs (AMD EPYC, Intel Xeon).", "r²SCAN+rVV10 relaxation in VASP, 6 runs (99 to 102 atoms): 646 to 1,831 s each on 16 vCPUs (AMD EPYC).", "r²SCAN response to a field in VASP, 4 runs (99 to 102 atoms): 1,673 to 3,902 s each on 16 vCPUs (AMD EPYC, Intel Xeon).", "r²SCAN+rVV10 force constants in VASP, 4 runs (99 to 102 atoms): 737 to 1,228 s each on 16 vCPUs (AMD EPYC, Intel Xeon).", "r²SCAN+rVV10 elastic constants in VASP, 6 runs (99 to 102 atoms): 1,266 to 1,520 s each on 16 vCPUs (AMD EPYC, Intel Xeon).", "HSE06 levels in VASP, 4 runs (99 to 102 atoms): 337 to 369 s each on 16 vCPUs (AMD EPYC, Intel Xeon).", "r²SCAN optical spectrum in VASP, 4 runs (99 to 102 atoms): 580 to 1,380 s each on 16 vCPUs (AMD EPYC, Intel Xeon).", "r²SCAN response to a field in VASP (again, by damped steps, as the Born charges had missed their sum rule) (102 atoms): 5,883 s on 16 vCPUs (AMD EPYC)."]}